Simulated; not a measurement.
{"formula": "GeSeS", "space_group": "P2_1/c", "property": "effective masses", "method": {"name": "r²SCAN+rVV10 without spin–orbit coupling or phonons, as the bare bands' conductivity masses, averaged over each edge's carriers at 300 K", "program": "The DFT code and BoltzTraP2 26.3.1", "known_error": "In our tests against HSE06 with spin–orbit coupling, r²SCAN's mean masses were 8% off for the electrons of 12 semiconductors and 13% off for the holes of nine, which were mostly too light."}, "notes": ["The layers lie in the bc plane.", "A carrier's mass is the harmonic mean over directions.", "The distance to the next band is the least at one k-point, among the states within 0.1 eV of the edge.", "Coordinates of k are in the reciprocal axes of the conventional cell.", "The remaining notes are on the crystal's structure and ground state.", "The gap in r²SCAN+rVV10 is typically 20 to 30% too narrow, by our tests."], "structure": {"cell": {"a": 6.208, "b": 8.434, "c": 5.989, "beta": 99.86}, "sites": [["Ge", "4e", 0.1269, 0.1388, 0.1275], ["Se", "4e", 0.2529, 0.6076, 0.5072], ["S", "4e", 0.2533, 0.1385, 0.4985]], "relaxed_in": "r²SCAN+rVV10", "starting_structure": "a calculated one, made by putting other elements into a structure from the Materials Project or the Crystallography Open Database and relaxing it with the learned potential PET-OMat"}, "values": {"electron_mass_mₑ": 0.66, "electron_masses_by_direction_mₑ": {"normal to the bc plane": 0.42, "along b": 0.9, "along c": 0.91}, "electron_mass_within_layers_mₑ": 0.91, "electron_density_of_states_mass_mₑ": 1.1, "effective_density_of_conduction_states_at_300_K_per_cm3": 2.8e+19, "conduction_bottom_at": "near k = (0.43, 0, −0.33)", "distance_to_the_next_conduction_band_eV": 0.09, "hole_mass_mₑ": 1.1, "hole_masses_by_direction_mₑ": {"at 10° from c": 0.7, "along b": 1.1, "at 10° from the normal to the bc plane": 2.1}, "hole_mass_within_layers_mₑ": 0.87, "hole_density_of_states_mass_mₑ": 1.3, "effective_density_of_valence_states_at_300_K_per_cm3": 3.9e+19, "valence_top_at": "Γ", "distance_to_the_next_valence_band_eV": 0.02}, "ground_state": {"method": "r²SCAN+rVV10", "program": "dft", "energy_above_hull_meV_per_atom": 7, "magnetic_order": "none"}, "run_times": {"this_property": ["r²SCAN+rVV10 single point with band energies, 6 runs (12 atoms, 36 k-points): from 11 s (bands at 58 k-points) to 22 s (bands at 320 k-points) on 16 vCPUs, summing to 1.7 min.", "r²SCAN+rVV10 single point with band energies (12 atoms, 36 k-points, bands at 1 k-point): 20 s on 4 vCPUs (Intel Xeon).", "BoltzTraP2, band interpolation and Boltzmann transport (12 atoms, 6 bands, 714 irreducible k-points): 23 s on 4 vCPUs (Intel Xeon).", "Together these used 30 vCPU-minutes."]}}